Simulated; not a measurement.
{"formula": "Pt7Ag5", "space_group": "Pmm2", "property": "electric field gradients and quadrupole couplings", "method": {"name": "r²SCAN", "program": "dft", "known_error": "These runs use's own PAW data, which differ from the ground state's."}, "notes": ["The gradients are for atoms at rest. Vzz is the tensor's principal value of largest size. A site's number counts its element's sites in the structure's order.", "Spin–orbit coupling is left out, which can move the gradients at and beside Pt. In our tests it moved some heavy elements' by next to nothing, and Bi's in Bi₂Se₃ by over half."], "caution": "Some of these results are doubtful; see the notes after them.", "structure": {"cell": {"a": 2.782, "b": 8.479, "c": 8.116}, "sites": [["Pt", "1a", 0, 0, 0], ["Pt", "1a", 0, 0, 0.4737], ["Pt", "1d", 0.5, 0.5, 0.7114], ["Pt", "2g", 0, 0.3301, 0.4778], ["Pt", "2h", 0.5, 0.1712, 0.2346], ["Ag", "1d", 0.5, 0.5, 0.2273], ["Ag", "2g", 0, 0.3353, 0.9732], ["Ag", "2h", 0.5, 0.1606, 0.7329]], "relaxed_in": "r²SCAN", "starting_structure": "a calculated one from the Alexandria database"}, "values": {"sites": {"Pt1": {"Vzz_1e21_V_per_m2": -1.85, "asymmetry": 0.28, "Vzz_axis": "along b (towards a neighbouring Ag)"}, "Pt2": {"Vzz_1e21_V_per_m2": -4.03, "asymmetry": 0.29, "Vzz_axis": "along c"}, "Pt3": {"Vzz_1e21_V_per_m2": -1.03, "asymmetry": 0.41, "Vzz_axis": "along a (towards a neighbouring Pt)"}, "Pt4": {"Vzz_1e21_V_per_m2": -3.99, "asymmetry": 0.78, "Vzz_axis": "at 67° to its shortest bond (to Pt)"}, "Pt5": {"Vzz_1e21_V_per_m2": -6.62, "asymmetry": 0.34, "Vzz_axis": "at 86° to its shortest bond (to Pt)"}, "Ag1": {"Vzz_1e21_V_per_m2": -4.17, "asymmetry": 0.62}, "Ag2": {"Vzz_1e21_V_per_m2": -4.0, "asymmetry": 0.26}, "Ag3": {"Vzz_1e21_V_per_m2": 2.08, "asymmetry": 0.81}}}, "ground_state": {"method": "r²SCAN", "program": "dft", "energy_above_hull_meV_per_atom": 38, "magnetic_order": "none"}, "notes_on_the_results": {"notes": ["At Pt1, a coarser mesh of k-points changes the gradient by 18%.", "At Pt3, a coarser mesh of k-points changes the gradient by 24%.", "By Löwdin's projections in the DFT code, Pt2's d orbitals hold 9.10 electrons, and dxy + dx²−y² − (dxz + dyz)/2 − dz² is −0.14, with z along the axis of Vzz; Pt4's d orbitals hold 9.03 electrons, and dxy + dx²−y² − (dxz + dyz)/2 − dz² is −0.21, with z along the axis of Vzz; Pt5's d orbitals hold 9.03 electrons, and dxy + dx²−y² − (dxz + dyz)/2 − dz² is −0.21, with z along the axis of Vzz. These counts move charge from anions to cations, so they compare only between sites with like neighbours, and to about 0.03 electron. A positive imbalance makes Vzz more positive, but uneven p orbitals, which aren't counted, often outweigh it.", "The gradient at Pt1, Pt2, Pt3, Pt4 and Pt5 is what is left of large parts that cancel.", "At Ag1, Ag2 and Ag3, a coarser mesh of k-points may change the gradient by up to a quarter, or by 0.04 × 10²¹ V/m² where it is small.", "We haven't compared a gradient at Pt1, Pt2, Pt3, Pt4 and Pt5 with measurement, so the known error doesn't cover it.", "Where the asymmetry is near 1, Vzz's sign and axis say little."]}, "run_times": {"this_property": ["r²SCAN single point with electric field gradients (12 atoms, 1,020 k-points): 2.2 min on 4 vCPUs (Intel Xeon).", "r²SCAN single point with electric field gradients on a coarser k-mesh as a check (12 atoms, 450 k-points): 64 s on 4 vCPUs (Intel Xeon).", "r²SCAN single point (12 atoms, 450 k-points): 2.8 min on 4 vCPUs (Intel Xeon).", "Together these used 24 vCPU-minutes."]}}